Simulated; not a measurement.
{"formula": "CuScSnS3", "space_group": "Pnma", "property": "spin–orbit splittings at the band edges", "method": {"name": "r²SCAN with spin–orbit coupling", "program": "dft", "known_error": "In our tests on 11 semiconductors with no atom heavier than tellurium, r²SCAN's split-off energies were typically 5% under the measured ones (in Carrier and Wei, arXiv:cond-mat/0403409), while its gaps are usually too narrow, and its spin splittings have had only one test against measurement (Sakano et al., arXiv:1205.3005)."}, "notes": ["The bands, and so the gap, were made self-consistent with spin–orbit coupling, with no atom moved.", "The crystal has an inversion, which with time reversal keeps every level twofold, so no band's spins are split.", "Coordinates of k are in the reciprocal axes of the conventional cell.", "The remaining notes are on the crystal's structure and ground state.", "r²SCAN puts Cu's and Ag's filled d levels too high, so such a compound's gap is typically 0.6 to 1.1 eV too narrow, and can close."], "structure": {"cell": {"a": 9.533, "b": 3.777, "c": 13.954}, "sites": [["Cu", "4c", 0.1501, 0.25, 0.1312], ["Sc", "4c", 0.3425, 0.25, 0.4548], ["Sn", "4c", 0.4561, 0.25, 0.8427], ["S", "4c", 0.2196, 0.25, 0.2888], ["S", "4c", 0.3211, 0.25, 0.0128], ["S", "4c", 0.4881, 0.25, 0.6099]], "relaxed_in": "r²SCAN", "starting_structure": "a calculated one from the Open Quantum Materials Database"}, "values": {"r²SCAN_gap_without_the_coupling_eV": 1.66, "r²SCAN_gap_with_the_coupling_eV": 1.65, "valence_top_at": "Γ", "conduction_bottom_at": "zone-boundary point k = (0, 0.5, 0.5)", "valence_spin_splitting_meV": 0, "valence_spin_splitting_coefficient_α_eV_Å": 0, "conduction_spin_splitting_meV": 0, "conduction_spin_splitting_coefficient_α_eV_Å": 0}, "ground_state": {"method": "r²SCAN", "program": "dft", "energy_above_hull_meV_per_atom": 14, "magnetic_order": "none"}, "notes_on_the_results": {"notes": ["Without the coupling, neither edge is a threefold level that lies clear of the other bands, so no split-off energy is given."]}, "run_times": {"this_property": ["r²SCAN+SOC single point with band energies (24 atoms, 20 k-points, with a search for the band edges over many further k-points): 30 s on 16 vCPUs (AMD EPYC)."]}}